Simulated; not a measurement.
{"formula": "C17H11Cl2CuHgN5", "space_group": "P-1", "property": "Bader charges", "method": {"name": "r²SCAN+rVV10, with Bader's analysis of the density", "program": "our DFT code", "known_error": "In our tests on over 100 crystals, our DFT code's and VASP's mean charges of an element differed by 0.01 e in the median, and by about 0.3 e at most, in perchlorates, where our DFT code's match a calculation with all the electrons."}, "notes": ["Sites are numbered by element in the order of the structure's list, and are given only where an element's atoms differ by 0.05 e or more.", "A Bader charge is not an oxidation state: in a salt it's usually smaller, and in an alloy it also counts how the atoms share the space.", "Our own script averages the atoms' charges, and gives any maximum of the density on a bond between two like atoms of a non-metal or metalloid to those atoms.", "The values leave out spin–orbit coupling.", "The remaining notes are on the crystal's structure and ground state.", "r²SCAN binds monovalent Cu in halides too weakly against divalent Cu and the metal, by 0.3 to 0.5 eV for each Cu atom in our tests against measurement. So it makes the real CuCl, CuBr and CuI unstable, and halides with less Cu too stable.", "Without a U, the gap in r²SCAN+rVV10 of a compound with moments on an open d shell can be several times too narrow.", "r²SCAN+rVV10 can choose the wrong magnetic order, or give one to a crystal that really has none."], "caution": "The crystal's structure or ground state is in some doubt; see the notes after the results.", "values": {"mean_charges_e": {"Cu": 1.09, "Hg": 0.83, "C": 0.28, "N": -1.33, "H": 0.12, "Cl": -0.67}, "charges_of_unlike_sites_e": {"C1": 0.55, "C2": 0.0, "C3": -0.01, "C4": 0.52, "C5": 0.51, "C6": -0.01, "C7": 0.54, "C8": -0.02, "C9": -0.01, "C10": -0.02, "C11": 0.5, "C12": 0.55, "C13": -0.01, "C14": 0.85, "C15": 0.0, "C16": -0.02, "C17": 0.86, "Cl1": -0.7, "Cl2": -0.64}, "mean_basin_volumes_Å3": {"Cu": 10.7, "Hg": 23.5, "C": 10.6, "N": 16.6, "H": 6.2, "Cl": 32.7}}, "structure": {"cell": {"a": 7.082, "b": 9.593, "c": 13.019, "alpha": 85.71, "beta": 84.24, "gamma": 86.25}, "sites": [["Cu", "2i", 0.0856, 0.2256, 0.2034], ["Hg", "2i", 0.4531, 0.8804, 0.6653], ["C", "2i", 0.0142, 0.4984, 0.7397], ["C", "2i", 0.0223, 0.3528, 0.75], ["C", "2i", 0.0583, 0.7121, 0.1584], ["C", "2i", 0.068, 0.8147, 0.5736], ["C", "2i", 0.0793, 0.5871, 0.648], ["C", "2i", 0.1485, 0.6328, 0.0806], ["C", "2i", 0.1525, 0.4876, 0.0963], ["C", "2i", 0.1699, 0.7732, 0.4833], ["C", "2i", 0.1836, 0.5383, 0.5604], ["C", "2i", 0.2305, 0.6333, 0.4773], ["C", "2i", 0.2445, 0.3853, 0.026], ["C", "2i", 0.3001, 0.1474, 0.0043], ["C", "2i", 0.3411, 0.4196, 0.9302], ["C", "2i", 0.3691, 0.0754, 0.6073], ["C", "2i", 0.3969, 0.1741, 0.9076], ["C", "2i", 0.4191, 0.3119, 0.8706], ["C", "2i", 0.4671, 0.326, 0.3091], ["N", "2i", 0.0257, 0.7245, 0.6543], ["N", "2i", 0.0683, 0.4276, 0.1833], ["N", "2i", 0.2279, 0.2501, 0.0625], ["N", "2i", 0.3223, 0.1846, 0.571], ["N", "2i", 0.4287, 0.4437, 0.2904], ["H", "2i", 0.0183, 0.9226, 0.5838], ["H", "2i", 0.0521, 0.8254, 0.1483], ["H", "2i", 0.0903, 0.2917, 0.6885], ["H", "2i", 0.2013, 0.8497, 0.4194], ["H", "2i", 0.2119, 0.6839, 0.0094], ["H", "2i", 0.2283, 0.4282, 0.5574], ["H", "2i", 0.3127, 0.5973, 0.4086], ["H", "2i", 0.2785, 0.0416, 0.0367], ["H", "2i", 0.3533, 0.5281, 0.9018], ["H", "2i", 0.4525, 0.0874, 0.8628], ["H", "2i", 0.4942, 0.3375, 0.7957], ["Cl", "2i", 0.2091, 0.8581, 0.8528], ["Cl", "2i", 0.2265, 0.0141, 0.2514]], "relaxed_in": "r²SCAN+rVV10", "starting_structure": "a measured one from the Crystallography Open Database"}, "ground_state": {"method": "r²SCAN+rVV10", "program": "our DFT code", "energy_above_hull_meV_per_atom": 278, "magnetic_order": "antiferromagnetic", "kind_of_order_is_decided_in_this_method": false}, "notes_on_the_results": {"notes": ["The remaining notes are on the crystal's structure and ground state.", "The magnetic order is undecided, since the lowest states are too close to rank with confidence. The spins lie 7.1 Å or more apart and hardly couple, so they would be paramagnetic at all but the lowest temperatures.", "The gap depends on the order: in r²SCAN+rVV10 and on the same k-points, another state, with a net moment of 1.0 μB per formula unit, has a gap that is 0.06 eV narrower."]}, "run_times": {"this_property": ["Our DFT code, r²SCAN+rVV10 single point with Bader charges (74 atoms, 48 k-points, spin-polarised): 6.8 min on 16 vCPUs (Intel Xeon)."]}}